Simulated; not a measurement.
{"formula": "Ca3FeAlSi3O12", "space_group": "Ia-3", "property": "relaxed structure and formation energy", "method": {"name": "r²SCAN+U (U = 2.5 eV on Fe)", "program": "dft", "known_error": "On oxides and halides with a U in our tests, it missed measured formation enthalpies by 0.03 eV per atom and volumes by 1% on average. Its competing phases and elements may have used any of our builds. Put on one zero, their energies agreed within 0.13 meV per atom in nine of ten, but about one magnetic run in fifty ended in another state."}, "notes": ["A learned potential took the relaxation's first steps, and DFT finished it. No distortion of lower symmetry was looked for, except any that an order of spins or orbitals brings, so the crystal may be unstable against one.", "The hull is built from a list of measured and predicted phases of these elements, in the same method. Most of those were relaxed by a learned potential and then loosely by DFT, which in a few left the potential's cell as it was.", "The energies of the metals with a U, and of O₂, F₂ and Cl₂, each have a shift that is fitted to measured formation enthalpies.", "A label such as O1 counts that element's sites, in the structure's order.", "Our list of phases has no other structure of this formula, so none was compared.", "The relaxed crystal is itself among the listed phases, one from the Materials Project.", "Its gap is called direct or indirect in the zone of the magnetic cell, which is twice as large as the crystal's primitive cell and folds its bands.", "In our tests on oxides, the gap in r²SCAN with a U missed measured ones by 0.5 eV on average, and was about as often too wide as too narrow.", "r²SCAN+U can choose the wrong magnetic order, or give one to a crystal that really has none."], "values": {"formation_energy_eV_per_atom": -3.182, "energy_above_hull_meV_per_atom": 3, "band_gap_eV": 3.02, "gap_is_direct": true, "least_direct_gap_eV": 3.02, "density_g_per_cm3": 3.72, "volume_Å3_per_atom": 10.69, "magnetic_order": "antiferromagnetic", "kind_of_order_is_decided_in_this_method": true, "net_moment_μB_per_formula_unit": 0.0, "dimensions_of_bonding": 3, "is_polar": false, "nearest_neighbours_Å": {"Si–O": 1.65, "Al–O": 1.94, "Fe–O": 2.02, "Ca–O": 2.34}, "neighbours": {"Ca": "8 O at 2.34 to 2.51 Å", "Fe": "6 O at 2.02 Å [FeO₆ octahedron]", "Al": "6 O at 1.94 Å [AlO₆ octahedron]", "Si": "4 O at 1.65 Å [SiO₄ tetrahedron, angles 102 to 115°]", "O1": "1 Si at 1.65 Å, 1 Fe at 2.02 Å (Si–O–Fe 133°) and 2 Ca at 2.35 and 2.48 Å", "O2": "1 Si at 1.65 Å, 1 Al at 1.94 Å (Si–O–Al 136°) and 2 Ca at 2.34 and 2.51 Å"}, "shortest_distances_of_other_pairs_Å": {"Ca–Si": 2.97, "Al–Si": 3.32, "Ca–Fe": 3.33, "Ca–Al": 3.36, "Fe–Si": 3.37, "Ca–Ca": 3.66, "Si–Si": 3.66}, "lowest_mixture_of_other_formulas": [{"formula": "Ca3Al2Si3O12", "space_group": "Ia-3d", "share_of_atoms": 0.5, "formation_energy_eV_per_atom": -3.401, "structure_is_from": "the Materials Project"}, {"formula": "Ca3Fe2Si3O12", "space_group": "Ia-3d", "share_of_atoms": 0.5, "formation_energy_eV_per_atom": -2.969, "structure_is_from": "the Materials Project"}], "energy_above_that_mixture_meV_per_atom": 3}, "structure": {"cell": {"a": 11.958}, "sites": [["Ca", "24d", 0.1226, 0, 0.25], ["Fe", "8a", 0, 0, 0], ["Al", "8b", 0.25, 0.25, 0.25], ["Si", "24d", 0.3707, 0, 0.25], ["O", "48e", 0.0423, 0.0494, 0.6555], ["O", "48e", 0.0985, 0.2054, 0.2855]], "relaxed_in": "r²SCAN+U (U = 2.5 eV on Fe)", "before_relaxation": {"source": "a calculated one from the Materials Project", "space_group": "Ia-3", "cell": {"a": 12.078}, "sites": [["Ca", "24d", 0.1247, 0, 0.25], ["Fe", "8a", 0, 0, 0], ["Al", "8b", 0.25, 0.25, 0.25], ["Si", "24d", 0.3729, 0, 0.25], ["O", "48e", 0.04, 0.0485, 0.6558], ["O", "48e", 0.0986, 0.2048, 0.2874]]}}, "notes_on_the_results": {"notes": ["Through its 8 O, Ca shares edges with 4 Ca, 2 Fe, 2 Al and 2 Si, and corners with 4 Si. Through its 6 O, Fe shares edges with 6 Ca, and corners with 6 Si. Through its 6 O, Al shares edges with 6 Ca, and corners with 6 Si. Through its 4 O, Si shares edges with 2 Ca, and corners with 4 Ca, 2 Fe and 2 Al.", "The formation energy is relative to fcc Ca, Fe's fitted energy, fcc Al, diamond Si and O₂'s fitted energy.", "Occupations of the d shells' natural orbitals, out of 1 for each spin, with U = 2.5 eV on Fe: Fe, majority 1.00 × 3, 0.99 × 2 and minority 0.24 × 2, 0.09 × 2, 0.07."]}, "run_times": {"relaxation_and_ground_state": ["The learned potential PET-OMat, first guess at the structure, which DFT may not use (80 atoms): 13 s on 4 vCPUs (AMD EPYC).", "r²SCAN+U single point, 2 runs (80 atoms, spin-polarised): 3 s (3×3×3 k-mesh) and 4 s (4×4×4 k-mesh) on one H100 GPU.", "r²SCAN+U single point, 2 runs (spin-polarised): 55 s (80 atoms, 4×4×4 k-mesh) and 59 s (160 atoms, 32 k-points) on 16 vCPUs.", "r²SCAN+U relaxation (80 atoms, 3×3×3 k-mesh, spin-polarised, 5 steps): 46 s on 16 vCPUs (Intel Xeon).", "r²SCAN+U single point (80 atoms, 3×3×3 k-mesh, spin-polarised): 6.4 min on 4 vCPUs (Intel Xeon 6975P-C).", "r²SCAN+U single point (80 atoms, 3×3×3 k-mesh, light settings): 20 s on 16 vCPUs (AMD EPYC).", "r²SCAN+U single point, 6 runs (spin-polarised, light settings): from 11 s (80 atoms, 3×3×3 k-mesh) to 58 s (160 atoms, 2×2×2 k-mesh) on 16 vCPUs (AMD EPYC), summing to 2.6 min.", "r²SCAN+U single point with band energies (160 atoms, 32 k-points, bands at 6 k-points, spin-polarised): 6 s on one H100 GPU.", "r²SCAN+U single point with band energies (160 atoms, 32 k-points, bands at 8 k-points, spin-polarised): 2.0 min on 16 vCPUs (Intel Xeon).", "Together these used 2.5 vCPU-hours and 13 s of an H100."]}}